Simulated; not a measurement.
{"formula": "BaZn5", "space_group": "Cmcm", "property": "surface energy and work function", "of": {"face": "(1 1 0)", "terminations": ["Zn, with Zn at 0.45 Å beneath it as cut", "Ba, with 2 Zn at 0.88 Å beneath it as cut"]}, "method": {"name": "r²SCAN on a slab", "program": "dft", "known_error": "In our r²SCAN tests, work functions were 0.2 eV too low on average and up to 0.7 (37 faces of 16 crystals), and five elements' mean surface energies within 21% of measurement; compounds' are untested."}, "notes": ["The surface stress is rough: in our test on one face of a metal, it went from 0.8 to 1.9 N/m with the mesh and the thickness.", "The cut breaks 27.9 Ba–Zn (3.41 to 3.87 Å), 13.9 Zn–Zn (2.56 to 2.63 Å) and 5.6 Ba–Ba (3.79 Å) bonds per nm², for the two new faces together.", "The slab's two sides differ, so its energy and stress are their means, and any pair of numbers is in the order of the terminations.", "The slab is bare and stoichiometric. A learned potential (PET-OMat) chose its cut and starting positions, from which r²SCAN relaxed it, with its middle held. A reconstruction may have been missed, and no other thickness was tried."], "values": {"mean_surface_energy_J_per_m2": 0.76, "work_function_eV": [3.64, 2.19], "mean_tensile_surface_stress_averaged_over_directions_N_per_m": 0.9, "outer_atoms_move_out_from_slab_middle_A": [{"Zn": -0.15}, {"Ba": 0.0}]}, "structure": {"cell": {"a": 10.789, "b": 8.289, "c": 5.27}, "sites": [["Ba", "4c", 0, 0.1646, 0.25], ["Zn", "4c", 0, 0.58, 0.25], ["Zn", "8e", 0.2978, 0, 0], ["Zn", "8g", 0.1942, 0.7716, 0.25]], "relaxed_in": "r²SCAN", "starting_structure": "a calculated one from the Materials Project", "slab": {"atoms": 24, "thickness_A": 13.1, "surface_cell": {"a": 5.27, "b": 6.8, "gamma": 90.0}}}, "ground_state": {"method": "r²SCAN", "program": "dft", "energy_above_hull_meV_per_atom": 0, "magnetic_order": "none"}, "notes_on_the_results": {"notes": ["Another cut of this face gives 0.79 J/m², as the mean of its two sides."]}, "run_times": {"this_property": ["The learned potential PET-OMat, first guess at the structure, which DFT may not use (12 atoms): 8 s on 4 vCPUs (AMD EPYC).", "The learned potential PET-OMat, screening and relaxations of candidate slabs, 3 runs (at most 112 atoms): from 58 s (1 face) to 5.8 min (14 faces) on 16 vCPUs (AMD EPYC), summing to 8.1 min.", "r²SCAN relaxation in a fixed cell, 5 runs (cell with vacuum): from 25 s (24 atoms, 35 k-points, 4 steps) to 2.3 min (48 atoms, 24 k-points, 5 steps) on 16 vCPUs (AMD EPYC), summing to 5.4 min.", "r²SCAN single point, 9 runs: from 19 s (12 atoms, 832 k-points) to 2.2 min (48 atoms, 48 k-points, cell with vacuum) on 16 vCPUs (AMD EPYC), summing to 7.5 min.", "Together these used 5.6 vCPU-hours.", "These runs were for 5 cuts of its faces together."]}}